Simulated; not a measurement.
{"formula": "CsBaRhF6", "space_group": "F-43m", "property": "band gap", "method": {"name": "HSE06, without phonons or spin–orbit coupling, but for the values that name the coupling", "program": "dft", "known_error": "In our tests on 13 compounds of Ru, Rh or Os without moments, to which it gave under 2.3 eV, HSE06's gap was always wider than the measured one, by 0.35 eV on average."}, "notes": ["If this gap lies between the filled and the empty d levels of Rh, excitations within that shell can absorb light far below it."], "values": {"band_gap_eV": 4.64, "gap_type": "direct", "valence_top_at": "X", "conduction_bottom_at": "X", "least_direct_gap_eV": 4.64, "band_gap_with_spin_orbit_eV": 4.54}, "structure": {"cell": {"a": 8.454}, "sites": [["Cs", "4a", 0, 0, 0], ["Ba", "4b", 0.5, 0.5, 0.5], ["Rh", "4c", 0.25, 0.25, 0.25], ["F", "24g", 0.0158, 0.25, 0.25]], "relaxed_in": "r²SCAN", "starting_structure": "a calculated one, made by putting other elements into a structure from the Materials Project or the Crystallography Open Database and relaxing it with the learned potential PET-OMat"}, "ground_state": {"method": "r²SCAN", "program": "dft", "energy_above_hull_meV_per_atom": 29, "band_gap_eV": 2.77, "magnetic_order": "none"}, "notes_on_the_results": {"notes": ["The gap with spin–orbit coupling is HSE06's, less the 0.10 eV that the coupling takes from the gap in r²SCAN on this structure."]}, "run_times": {"this_property": ["HSE06 single point (9 atoms, 4×4×4 k-mesh): 19 s on 16 vCPUs (Intel Xeon).", "r²SCAN+SOC single point with band energies (9 atoms, 4×4×4 k-mesh, with a search for the band edges over many further k-points): 26 s on 16 vCPUs (Intel Xeon).", "Together these used 12 vCPU-minutes.", "Of these, the runs added for a study of the band edges with spin–orbit coupling (methods run: r²SCAN+SOC) used 6.9 vCPU-minutes.", "A calculation may also rest on runs that weren't added for it."]}}